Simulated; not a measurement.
{"formula": "YbSi", "space_group": "Cmcm", "property": "optical response and colour of a metal", "method": {"name": "r²SCAN", "program": "dft", "known_error": "In our tests on 21 metals, its reflectance near 633 nm missed the measured one by 4 percentage points in the median, but by 19 to 28 in copper, TiN and AuAl₂, and in an earlier test by 38 in VN."}, "notes": ["The spectrum is that of independent particles, without local fields or spin–orbit coupling. The free electrons' damping isn't calculated, but taken as 0.1 eV. The transitions between bands are smeared by 0.1 eV, and their lifetimes, which would smooth peaks and dips, are left out.", "A reflectance is a flat surface's at normal incidence, and the colour is that of its mirror reflection in daylight. They and ε are means over polarisations. The film is free-standing and has that mean ε, and the sunlight is AM1.5G. The sphere is far smaller than the wavelength, and a value for a range is a mean over photon energy. The dip is the lowest clear local minimum from 390 to 750 nm, and its place is only rough.", "Correlation, which makes the electrons of a narrow f band heavier, is left out, so the real plasma energies are probably lower. r²SCAN misplaces the f levels of Yb, so the transitions from or to them are unreliable.", "The lowest plasmon is taken as the first energy at which ε₁ rises through zero with an ε₂ under 2, or under 5 if that zero is sharp. The strongest peak of energy loss can lie far higher. Over 8 eV ε₁ often grazes zero, so the plasmon can be many eV wide, and another zero could have counted. Its energy hasn't been tested against measurement.", "The remaining notes are on the crystal's structure and ground state.", "r²SCAN binds trivalent Yb too weakly, by about 0.6 eV for each Yb atom beyond its usual error, and divalent YbCl₂ by 0.4, in our tests against measurement. It also puts Yb's filled 4f levels too high, which narrows the gap of a compound of divalent Yb or closes it."], "caution": "The crystal's structure or ground state is in some doubt; see the notes after the results.", "values": {"unscreened_plasma_energy_of_free_electrons_eV": 2.68, "least_unscreened_plasma_energy_over_polarisations_eV": 2.22, "polarisation_of_plasmon_and_onset": "along c", "lowest_plasmon_eV": 14.43, "interband_onset_eV": null, "reflectance_percent": {"450 nm": 38, "550 nm": 39, "633 nm": 35, "650 nm": 36}, "permittivity_at_633_nm": {"ε1": 5.3, "ε2": 9.2}, "dip_in_reflectance": {"wavelength_nm": 620, "reflectance_percent": 34}, "interband_ε2": {"0.5 eV": 47, "0.75 eV": 32, "1 eV": 20, "1.25 eV": 13, "1.5 eV": 11, "2 eV": 8.8, "3 eV": 11, "5 eV": 8.8}, "colour_CIELAB": {"L*": 68, "a*": -5, "b*": -1, "C*": 5}, "sunlight_absorbed_by_an_opaque_piece_percent": 55, "daylight_through_a_10_nm_film_percent": 37, "width_of_hyperbolic_range_eV": 0.0, "absorption_of_a_small_sphere_in_water_um2_per_um3": {"400 to 700 nm": 14, "700 to 1350 nm": 9.0}, "mean_interband_ε2_from_800_to_2500_nm": 23}, "structure": {"cell": {"a": 4.34, "b": 10.483, "c": 3.829}, "sites": [["Yb", "4c", 0, 0.1401, 0.25], ["Si", "4c", 0, 0.4281, 0.25]], "relaxed_in": "r²SCAN", "starting_structure": "a calculated one from the Materials Project"}, "ground_state": {"method": "r²SCAN", "program": "dft", "energy_above_hull_meV_per_atom": 0, "magnetic_order": "none"}, "notes_on_the_results": {"notes": ["The free electrons' plasma energy is 2.68 eV (2.2 along a, 2.4 along b and 3.3 along c). The plasmon is given for light polarised along c, where the crystal conducts best. That polarisation's ε₁ first rises through zero at 1.47 eV, but with an ε₂ of 12 that is too damped to count as a plasmon. The lowest zero that is sharp, or has little loss, is the plasmon at 14.43 eV.", "Up to 8 eV, the mean ε₂ of the transitions between bands has a local peak of 14 at 2.4 eV. For light polarised along c, the ε₂ of the transitions between bands is already over 1 at 0.3 eV, the lowest energy that is looked at, so no onset is given. A clear window, in which it stays under 1 just above the plasmon, is looked for only where the plasmon lies under 5 eV.", "Between 0.5 and 5 eV, a small sphere of it in water absorbs with its most prominent peak at 1.92 eV, where its cross-section for each volume is 12 μm² per μm³ and ε is 4.5 + 9.4i for the polarisation that absorbs most. By 5 eV that cross-section has risen further, to 55. The sphere's plasmon needs ε₁ near −3.5 and a small ε₂.", "From 4.02 eV to 5.22 eV, ε₁ is negative for one polarisation and positive for another, and that is the widest of several such stretches. But to count as hyperbolic it has to be larger in size than ε₂ in both, and no such range is 0.05 eV wide. Within that stretch it comes nearest at 4.70 eV, where ε is 2.8 + 10i along a, −0.87 + 7.9i along b and −3.4 + 12i along c.", "The remaining notes are on the crystal's structure and ground state.", "Only estimates put some other structures of this formula higher, so one may still be lower. They rest partly on a stored DFT result in the DFT code's r²SCAN+rVV10, shifted by a fit to the scale of the DFT code's r²SCAN, and partly on a structure that a learned potential relaxed, and DFT didn't.", "Spin–orbit coupling takes the ground state's density of states at the Fermi level from 0.99 to 3.58 per eV per atom. So large a change may come from a sharp peak, and is then unreliable."]}, "run_times": {"this_property": ["r²SCAN single point with independent-particle optics (4 atoms, 720 k-points, 36 empty bands): 4.9 min on 4 vCPUs (AMD EPYC)."]}}